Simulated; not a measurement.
{"formula": "IrPdAl4", "space_group": "C2/m", "property": "electric field gradients and quadrupole couplings", "method": {"name": "r²SCAN", "program": "our DFT code", "known_error": "These runs use's own PAW data, which differ from the ground state's."}, "notes": ["The gradients are for atoms at rest. Vzz is the tensor's principal value of largest size. A coupling is the size of eQVzz/h, for the isotope's tabulated quadrupole moment Q (Stone, IAEA, INDC(NDS)-0833, 2021). A site's number counts its element's sites in the structure's order.", "Spin–orbit coupling is left out, which can move the gradients at and beside Ir. In our tests it moved some heavy elements' by next to nothing, and Bi's in Bi₂Se₃ by over half."], "caution": "Some of these results are doubtful; see the notes after them.", "values": {"sites": {"Ir": {"Vzz_1e21_V_per_m2": -10.7, "asymmetry": 0.72, "Vzz_axis": "towards a neighbouring Al", "isotope": "191Ir", "quadrupole_coupling_size_MHz": 211, "highest_NQR_line_MHz": 114}, "Pd": {"Vzz_1e21_V_per_m2": 4.89, "asymmetry": 0.36, "isotope": "105Pd", "quadrupole_coupling_size_MHz": 78.0, "highest_NQR_line_MHz": 22.8}, "Al1": {"Vzz_1e21_V_per_m2": -1.28, "asymmetry": 0.76, "isotope": "27Al", "quadrupole_coupling_size_MHz": 4.53, "highest_NQR_line_MHz": 1.25}, "Al2": {"Vzz_1e21_V_per_m2": -1.38, "asymmetry": 0.37, "isotope": "27Al", "quadrupole_coupling_size_MHz": 4.9, "highest_NQR_line_MHz": 1.43}}}, "structure": {"cell": {"a": 8.825, "b": 2.956, "c": 7.224, "beta": 114.11}, "sites": [["Ir", "2a", 0, 0, 0], ["Pd", "2c", 0, 0, 0.5], ["Al", "4i", 0.3367, 0, 0.6726], ["Al", "4i", 0.3383, 0, 0.1649]], "relaxed_in": "r²SCAN", "starting_structure": "a calculated one from the Alexandria database"}, "ground_state": {"method": "r²SCAN", "program": "our DFT code", "energy_above_hull_meV_per_atom": 103, "magnetic_order": "none"}, "notes_on_the_results": {"notes": ["By Löwdin's projections in our DFT code, Ir's d orbitals hold 8.16 electrons, and dxy + dx²−y² − (dxz + dyz)/2 − dz² is +0.08, with z along the axis of Vzz. These counts move charge from anions to cations, so they compare only between sites with like neighbours, and to about 0.03 electron. A positive imbalance makes Vzz more positive, but uneven p orbitals, which aren't counted, often outweigh it.", "The gradient at Pd is what is left of large parts that cancel. In our repeats of gradients over 0.3 × 10²¹ V/m² that passed our other checks, our DFT code's and VASP's sizes differed by over a quarter at 3 of 36 sites of Pd.", "The gradient at Ir is less sure than the known error says.", "At Pd, Al1 and Al2, a coarser mesh of k-points may change the gradient by up to a quarter, or by 0.04 × 10²¹ V/m² where it is small."]}, "run_times": {"this_property": ["Our DFT code, r²SCAN single point with electric field gradients (6 atoms, 4,500 k-points): 38 s on 4 vCPUs (Intel Xeon).", "Our DFT code, r²SCAN single point with electric field gradients on a coarser k-mesh as a check (6 atoms, 2,304 k-points): 70 s on 4 vCPUs (Intel Xeon).", "Our DFT code, r²SCAN single point (6 atoms, 972 k-points): 29 s on 4 vCPUs (Intel Xeon).", "Together these used 9.1 vCPU-minutes."]}}